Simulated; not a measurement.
{"formula": "ZrCu", "space_group": "Cm", "property": "electric field gradients and quadrupole couplings", "method": {"name": "r²SCAN", "program": "dft", "known_error": "In our tests on 74 crystals, none a known magnet or with a U, 83 quadrupole couplings lay typically 10% from the measured ones, but small ones can be far off, and in four salts with nearly degenerate d orbitals Fe's Mössbauer splittings were mostly 1.6 to 3 times too large."}, "notes": ["The gradients are for atoms at rest. Vzz is the tensor's principal value of largest size. A coupling is the size of eQVzz/h, for the isotope's tabulated quadrupole moment Q (Stone, IAEA, INDC(NDS)-0833, 2021). A site's number counts its element's sites in the structure's order.", "The gradients are those of the magnetic state, whose order, uneven filling of the orbitals or slight distortion can give a site a gradient or an asymmetry that the structure's symmetry forbids. Where it makes a site's atoms differ, the largest is given. An NQR line leaves out the hyperfine field of that order, which would split it."], "caution": "Some of these results are doubtful; see the notes after them.", "values": {"sites": {"Zr1": {"Vzz_1e21_V_per_m2": -5.43, "asymmetry": 0.49, "isotope": "91Zr", "quadrupole_coupling_size_MHz": 23.1, "highest_NQR_line_MHz": 6.64}, "Zr2": {"Vzz_1e21_V_per_m2": -2.94, "asymmetry": 0.13, "isotope": "91Zr", "quadrupole_coupling_size_MHz": 12.5, "highest_NQR_line_MHz": 3.74}, "Zr3": {"Vzz_1e21_V_per_m2": 4.69, "asymmetry": 0.57, "isotope": "91Zr", "quadrupole_coupling_size_MHz": 20.0, "highest_NQR_line_MHz": 5.67}, "Cu1": {"Vzz_1e21_V_per_m2": -1.96, "asymmetry": 0.83, "Vzz_axis": "towards a neighbouring Zr", "isotope": "63Cu", "quadrupole_coupling_size_MHz": 10.4, "highest_NQR_line_MHz": 5.78}, "Cu2": {"Vzz_1e21_V_per_m2": 3.66, "asymmetry": 0.34, "Vzz_axis": "at 76° to its shortest bond (to Cu)", "isotope": "63Cu", "quadrupole_coupling_size_MHz": 19.5, "highest_NQR_line_MHz": 9.91}, "Cu3": {"Vzz_1e21_V_per_m2": 4.78, "asymmetry": 0.25, "Vzz_axis": "at 76° to its shortest bond (to Cu)", "isotope": "63Cu", "quadrupole_coupling_size_MHz": 25.4, "highest_NQR_line_MHz": 12.9}}}, "structure": {"cell": {"a": 6.576, "b": 8.227, "c": 5.266, "beta": 102.91}, "sites": [["Zr", "2a", 0, 0, 0], ["Zr", "2a", 0.4975, 0, 0.0308], ["Zr", "4b", 0.1342, 0.2785, 0.6104], ["Cu", "2a", 0.3053, 0, 0.4727], ["Cu", "2a", 0.8922, 0, 0.4579], ["Cu", "4b", 0.2866, 0.2505, 0.1701]], "relaxed_in": "r²SCAN", "starting_structure": "a calculated one from the Materials Project"}, "ground_state": {"method": "r²SCAN", "program": "dft", "energy_above_hull_meV_per_atom": 21, "magnetic_order": "ferromagnetic", "kind_of_order_is_decided_in_this_method": false}, "notes_on_the_results": {"notes": ["By Löwdin's projections, Cu1's d orbitals hold 9.63 electrons, and dxy + dx²−y² − (dxz + dyz)/2 − dz² is 0.00, with z along the axis of Vzz; Cu2's d orbitals hold 9.62 electrons, and dxy + dx²−y² − (dxz + dyz)/2 − dz² is 0.00, with z along the axis of Vzz; Cu3's d orbitals hold 9.63 electrons, and dxy + dx²−y² − (dxz + dyz)/2 − dz² is −0.01, with z along the axis of Vzz. These counts move charge from anions to cations, so they compare only between sites with like neighbours, and to about 0.03 electron. A positive imbalance makes Vzz more positive, but uneven p orbitals, which aren't counted, often outweigh it.", "At Zr1, Zr2 and Zr3, a coarser mesh of k-points may change the gradient by up to a quarter, or by 0.04 × 10²¹ V/m² where it is small.", "Where the asymmetry is near 1, Vzz's sign and axis say little.", "The remaining notes are on the crystal's structure and ground state.", "The magnetic order is undecided, since the lowest states are too close to rank with confidence. DFT often gives a metal weak moments that the real one lacks, so this one's may not be real."]}, "run_times": {"this_property": ["r²SCAN single point with electric field gradients, 2 runs (8 atoms, spin-polarised): 2.8 min (1,280 k-points) and 5.0 min (2,880 k-points) on 16 vCPUs (AMD EPYC).", "r²SCAN single point (8 atoms, 640 k-points, spin-polarised): 82 s on 16 vCPUs (AMD EPYC).", "Together these used 2.4 vCPU-hours."]}}